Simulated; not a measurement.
{"formula": "Ba2AcPaAs4", "space_group": "P2/m", "property": "refractive index and optical absorption", "method": {"name": "r²SCAN+rVV10 by independent particles, moved to HSE06's gap, without excitons, local fields, phonons or spin–orbit coupling", "program": "dft", "known_error": "In our tests on 54 crystals with direct gaps over 1.2 eV, it missed the refractive index measured below the gap by 3% on average, while Abbe numbers were about a quarter too high, and absorption near the edge was often only half the measured."}, "notes": ["If p, d or f levels of Pa form a band edge, spin–orbit coupling mixes them, which can brighten a weak or forbidden transition, though not one that parity forbids, and can shrink the spread between polarisations. r²SCAN+rVV10 misplaces the f levels of Pa, so the transitions from or to them are unreliable.", "The onsets share the error of HSE06's gap. In our three tests on gaps that end in an empty f level, HSE06 without spin–orbit coupling lay 0 to 1.1 eV above the measured optical gap.", "The remaining notes are on the crystal's structure and ground state.", "Few compounds of Pa have been made, so a missing competing phase is likelier than usual.", "The ground state's two gaps alone don't show whether spin–orbit coupling has inverted the bands."], "caution": "Some of these results are doubtful; see the notes after them.", "structure": {"cell": {"a": 7.715, "b": 4.45, "c": 7.921, "beta": 108.87}, "sites": [["Ba", "1a", 0, 0, 0], ["Ba", "1e", 0.5, 0.5, 0], ["Ac", "1f", 0, 0.5, 0.5], ["Pa", "1g", 0.5, 0, 0.5], ["As", "2m", 0.2668, 0, 0.716], ["As", "2n", 0.2853, 0.5, 0.2923]], "relaxed_in": "r²SCAN+rVV10", "starting_structure": "a calculated one from the Alexandria database"}, "values": {"refractive_index_at_long_wavelengths": 3.47, "electronic_permittivity": 12.1, "refractive_index_at_589_nm": 3.3, "refractive_index_at_589_nm_by_polarisation": {"at 3° from a": 3.17, "nearly perpendicular to the ab plane": 3.29, "along b": 3.47}, "birefringence_at_long_wavelengths": 0.232, "birefringence_at_589_nm": 0.299, "abbe_number": null, "onset_of_direct_absorption_at_1_per_μm_eV": 0.85, "onset_above_band_gap_eV": 0.35, "onset_of_direct_absorption_at_10_per_μm_eV": 1.27, "direct_absorption_at_589_nm_per_μm": 31, "efficiency_of_an_ideal_solar_cell_0.5_μm_thick_by_direct_absorption_percent": 11.9}, "ground_state": {"method": "r²SCAN+rVV10", "program": "dft", "energy_above_hull_meV_per_atom": 18, "magnetic_order": "none"}, "notes_on_the_results": {"notes": ["Every transition is moved up by 0.15 eV, which makes the least direct gap 0.66 eV, as in HSE06. The band gap in HSE06 is 0.50 eV, and without phonons nothing is absorbed between the two.", "The transition across r²SCAN+rVV10's least direct gap, at Γ, is weak: its Kane energy 2|p|²/m is 0.26 eV, as a mean over polarisations. The first transition at that point whose mean Kane energy is 1 eV or more lies 0.59 eV higher.", "Some polarisation reaches 1 per μm at 0.72 eV, and at 1.06 eV all of them do, a spread of 0.35 eV. The first polarisation lies along b and the last at 21° from c, 90° apart.", "Up to 8 eV, the mean ε₂, smoothed by 0.1 eV, has peaks of 10 at 1.7 eV and 9.1 at 5.4 eV.", "Light of 589 nm lies above the direct gap, so the index there is the real part of a complex one, which we haven't tested and which can change fast with the wavelength. The mean index doesn't rise from 656 nm to 486, where it is 3.44 and 2.86, so it has no Abbe number.", "Sunlight (AM1.5G) offers 66.7 mA/cm² above the band gap of 0.50 eV, of which a film 500 nm thick on a mirror, with no reflection at its front, absorbs 54.4 by direct transitions. With only the radiative loss of a perfect absorber with that gap, a film's efficiency would be 11.9%.", "Spin–orbit coupling, which is left out, narrows the least direct gap by 0.14 eV, and may move the onsets by as much.", "Spin–orbit coupling may invert these bands, which would make this spectrum's edge false.", "The remaining notes are on the crystal's structure and ground state.", "In r²SCAN+rVV10, a gap as narrow as this crystal's is often half the real one, or less."]}, "run_times": {"this_property": ["HSE06 single point with band energies (8 atoms, 54 k-points, bands at 8 k-points): 5.9 min on 16 vCPUs (Intel Xeon).", "r²SCAN+rVV10 single point with independent-particle optics, 2 runs (8 atoms, 120 k-points): 91 s (1 k-point for the optics, 48 empty bands) and 27 min (79 empty bands, k·p interpolation between the k-points) on 4 vCPUs (Intel Xeon).", "Together these used 3.5 vCPU-hours."]}}